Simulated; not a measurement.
{"subject": "2H-MoSe₂ with N on 6.25% of the Se sites (2.0×10²¹ cm⁻³)", "series": ["Dopants on 6.25% of the Se sites of 2H-MoSe₂ (2.0×10²¹ cm⁻³)", "N on Se in 2H-MoSe₂"], "host": {"name": "2H-MoSe₂", "space_group": "P6_3/mmc", "conventional_vectors_ang": {"a": [3.305, 0.0, 0.0], "b": [-1.653, 2.863, 0.0], "c": [0.0, 0.0, 13.093]}, "about": "Its lattice was relaxed beforehand in our DFT code, with r²SCAN+rVV10. It's the bulk layered crystal, and not a monolayer. Where the cell has several layers, only one holds a dopant.", "conduction_edge_at": "0.54 of the way from Γ to K", "valence_edge_at": "Γ"}, "cell": {"about": "One neutral dopant in a periodic cell with the undoped lattice, so the dopants form an ordered array, all of them substitutional, with no pairs, clusters or compensating defects. It doesn't show whether so much can be dissolved, or how much of it would be active in a real sample. In particular, one neutral dopant can't form a negative DX centre by taking another's electron.", "formula": "Mo8Se15N", "nearest_dopants_apart_ang": 6.6, "vectors_ang": [[3.305, -5.725, 0.0], [-6.611, 0.0, 0.0], [0.0, 0.0, -13.093]]}, "structure": {"method": "r²SCAN+rVV10 in VASP 6.6.1 (our patched build), on a k-mesh of 4×4×4, shifted off Γ, with our own optimiser. PBEsol first relaxed 6 starts with no symmetry in a cell of 72 atoms: the dopant on its site, with its neighbours moved out or in, with a bond broken in either of two ways, and shaken. r²SCAN+rVV10 then relaxed the lowest few there, each with the symmetry that it nearly had, and the best once more with no symmetry and a bond stretched. The lowest, and up to three others that might be lower at this concentration, were then relaxed in this cell. A form with less symmetry is taken only if it's lower by about 0.03 eV. In r²SCAN+rVV10, a dopant whose valence differs from the replaced atom's began with a moment, and unless one is given lost it, or was lower without it. A hybrid's own relaxation, which wasn't run, might trap a carrier that this leaves free.", "site": "Se site, beside 3 Mo", "point_group": "3m", "keeps_the_site's_symmetry": true, "dopant's_move_ang": 0.69, "bonds_ang": ["Mo 1.991", "Mo 1.991", "Mo 1.991"], "the_replaced_atom's_bonds_ang": ["Mo 2.530", "Mo 2.530", "Mo 2.530"], "atoms_near_the_dopant_ang": ["N 0.000 0.000 0.000", "Mo 1.531 -0.884 0.916", "Mo -1.530 -0.884 0.916", "Mo 0.000 1.767 0.916", "Se 0.000 0.000 2.779"]}, "lattice_strain": {"method": "r²SCAN+rVV10 in VASP 6.6.1 (our patched build): the doped cell's stress, less the undoped cell's and corrected for the plane waves' cutoff and the forces left on its atoms, over the host's stiffness. This is the strain that would free the cell, to first order, averaged over the dopant's orientations. It includes the free carriers' own effect. The bands below are at the undoped lattice, and the gap's further change is the undoped host's under this strain, in r²SCAN+rVV10.", "known_error": "Against measured lattices, for 17 dopants in Si, Ge, diamond, GaAs, GaSb and two oxides, the median error in the strain over the dopants' density was 0.25 Å³, or 9%, with every sign right, which passed our check. In those oxides, Nb's in SrTiO₃ was 1% too large, and Sn's in In₂O₃ 37% too small. It has no layered host.", "mean_linear_strain_percent": -0.489, "by_axis_percent": {"across c": -0.719, "along c": -0.029}, "linear_strain_over_the_dopants'_density_ang3": -2.42, "gap's_further_change_eV": 0.011}, "bands": {"method": "Each method is a self-consistent run in VASP 6.6.1 (our patched build) on the structure above, with a Gaussian smearing of 0.08 eV and no spin–orbit coupling. Our own script unfolds its orbitals by projecting them on the host's Bloch states. A doped cell's band edge is where most of the weight of the host's edge state has gone, so the dopant's own states may lie in the gap beyond it. Where the dopant splits degenerate states, an edge or valley is the mean of those that fold onto one k-point of the cell. Changes are from the same cell with no dopant, and an edge's own shift is against the mean potential at the cores of the host's atoms beyond the dopant's neighbours. A share on an atom is that of the weight within all the atoms' spheres. Carriers count as free where over half of their orbital (or 35%, if that gives a whole number of them) lies on the host's few states nearest the edge, or nearly all on its nearest dozen, and the edge itself holds some. Two filled orbitals that share one such state evenly count as one. The plane waves reach 430 eV, with the PAW files Mo_sv, N_GW and Se_GW. Levels are from the doped cell's valence edge, and their ranges are over the k-points that were run. The dopant's own are the states with over a quarter of their weight on it, within the energies that were looked at. For these levels, an edge that isn't well defined is taken as the undoped cell's, aligned by the potential at the cores, or, in a cell with no free carriers or partly filled band, as its lowest empty level, if that is higher.", "known_error": "Which of a dopant's carriers are bound, and its own levels, weren't checked against measurements, and one dopant in a cell can't be a mixture of charge states. Mo on 6.25% of In₂O₃'s In sites has no free electrons here in HSE06, though measured Mo-doped films have 2 to 5×10²⁰ cm⁻³. In our tests on F in ZnO and Al in Si, a cutoff of 620 eV with finer grids moved the meta-GGAs' change of gap, Fermi level and mass by at most 1%. For Al in 54 atoms of Si, a finer k-mesh moved HSE06's by 3%, 1% and under 1%. The array's shape matters. For 147 dopants in two shapes of cell, scaled to one concentration, r²SCAN's change of gap differed by a median of 0.012 eV (28% of it), and for one in ten by over 0.04 eV, or more than its own size.", "HSE06, a screened hybrid": {"k_mesh": "3×3×3, through Γ", "spin": "It was run without spin.", "outcome": "The dopant mixes so strongly with the host's valence band that its holes are neither clearly free nor clearly bound, so they are given no number, Fermi level or mass.", "undoped_gap_eV": 1.387, "conduction_edge": {"shift_eV": 0.16, "weight_kept_percent": 82, "on_the_dopant_percent": 0.6, "split_between": [{"shift_eV": 0.091, "weight_percent": 45}, {"shift_eV": 0.248, "weight_percent": 18}, {"shift_eV": 0.403, "weight_percent": 15}]}, "valence_edge": {"note": "It isn't well defined, since the dopant spreads its weight over levels that lie well apart.", "split_between": [{"shift_eV": -0.385, "weight_percent": 58}, {"shift_eV": 1.396, "weight_percent": 30}]}, "next_valleys": [{"band": "conduction", "at": "0.25 of the way from K to H", "from_the_edge_when_undoped_eV": 0.172, "change_eV": null}, {"band": "valence", "at": "K", "from_the_edge_when_undoped_eV": 0.274, "change_eV": null}], "impurity_bands_in_the_gap": [{"range_at_its_few_k_points_eV": [-0.26, 1.4], "on_the_dopant_percent": 10, "on_its_neighbours_percent": 60, "can_hold_electrons": 2}], "energies_looked_at_eV": [-1.3, 2.9], "notes": ["Its k-mesh is too coarse to give a wide band's mean level or filling, and may part one such band into several entries."]}, "r²SCAN, a meta-GGA": {"k_mesh": "6×6×6, shifted off Γ", "spin": "It was started with a moment, and lost it.", "outcome": "The dopant mixes so strongly with the host's valence band that its holes are neither clearly free nor clearly bound, so they are given no number, Fermi level or mass.", "undoped_gap_eV": 0.998, "conduction_edge": {"shift_eV": 0.143, "weight_kept_percent": 82, "on_the_dopant_percent": 0.5, "split_between": [{"shift_eV": 0.086, "weight_percent": 45}, {"shift_eV": 0.221, "weight_percent": 17}, {"shift_eV": 0.355, "weight_percent": 15}]}, "valence_edge": {"note": "It isn't well defined, since the dopant spreads its weight over levels that lie well apart.", "split_between": [{"shift_eV": -0.366, "weight_percent": 56}, {"shift_eV": 1.043, "weight_percent": 32}]}, "next_valleys": [{"band": "conduction", "at": "0.25 of the way from K to H", "from_the_edge_when_undoped_eV": 0.179, "change_eV": -0.304}, {"band": "valence", "at": "K", "from_the_edge_when_undoped_eV": 0.322, "change_eV": null}], "impurity_bands_in_the_gap": [{"mean_eV": 0.05, "range_eV": [-0.37, 1.05], "filled_percent": 50, "on_the_dopant_percent": 9, "on_its_neighbours_percent": 62, "can_hold_electrons": 2}], "energies_looked_at_eV": [-1.3, 2.4]}, "TASK, a meta-GGA made for band gaps": {"k_mesh": "6×6×6, shifted off Γ", "spin": "It was started with a moment, and lost it.", "outcome": "The dopant mixes so strongly with the host's valence band that its holes are neither clearly free nor clearly bound, so they are given no number, Fermi level or mass.", "undoped_gap_eV": 1.223, "conduction_edge": {"shift_eV": 0.13, "weight_kept_percent": 81, "on_the_dopant_percent": 0.5, "split_between": [{"shift_eV": 0.075, "weight_percent": 45}, {"shift_eV": 0.194, "weight_percent": 17}, {"shift_eV": 0.338, "weight_percent": 15}]}, "valence_edge": {"note": "It isn't well defined, since the dopant spreads its weight over levels that lie well apart.", "split_between": [{"shift_eV": -0.348, "weight_percent": 58}, {"shift_eV": 1.131, "weight_percent": 29}]}, "next_valleys": [{"band": "conduction", "at": "0.25 of the way from K to H", "from_the_edge_when_undoped_eV": 0.033, "change_eV": -0.294}, {"band": "valence", "at": "K", "from_the_edge_when_undoped_eV": 0.329, "change_eV": null}], "impurity_bands_in_the_gap": [{"mean_eV": 0.08, "range_eV": [-0.35, 1.13], "filled_percent": 50, "on_the_dopant_percent": 9, "on_its_neighbours_percent": 64, "can_hold_electrons": 2}, {"mean_eV": 1.2, "range_eV": [0.79, 1.39], "filled_percent": 0, "on_the_dopant_percent": 0, "on_its_neighbours_percent": 73, "can_hold_electrons": 2}], "energies_looked_at_eV": [-1.4, 2.6]}, "LAK, a meta-GGA made for gaps and bonding": {"k_mesh": "6×6×6, shifted off Γ", "spin": "It was started with a moment, and lost it.", "outcome": "The dopant mixes so strongly with the host's valence band that its holes are neither clearly free nor clearly bound, so they are given no number, Fermi level or mass.", "undoped_gap_eV": 1.063, "conduction_edge": {"shift_eV": 0.139, "weight_kept_percent": 82, "on_the_dopant_percent": 0.5, "split_between": [{"shift_eV": 0.087, "weight_percent": 46}, {"shift_eV": 0.217, "weight_percent": 17}, {"shift_eV": 0.34, "weight_percent": 14}]}, "valence_edge": {"note": "It isn't well defined, since the dopant spreads its weight over levels that lie well apart.", "split_between": [{"shift_eV": -0.365, "weight_percent": 56}, {"shift_eV": 1.065, "weight_percent": 32}]}, "next_valleys": [{"band": "conduction", "at": "0.25 of the way from K to H", "from_the_edge_when_undoped_eV": 0.172, "change_eV": -0.3}, {"band": "valence", "at": "K", "from_the_edge_when_undoped_eV": 0.313, "change_eV": null}], "impurity_bands_in_the_gap": [{"mean_eV": 0.09, "range_eV": [-0.33, 1.07], "filled_percent": 50, "on_the_dopant_percent": 9, "on_its_neighbours_percent": 64, "can_hold_electrons": 2}], "energies_looked_at_eV": [-1.3, 2.4]}}, "run_times": ["PBEsol relaxation of a doped cell in VASP, 6 runs (72 atoms): 567 to 1,717 s each on 16 vCPUs (AMD EPYC).", "r²SCAN+rVV10 relaxation of a doped cell in VASP, 3 runs (72 atoms): 2,399 to 6,144 s each on 32 vCPUs (AMD EPYC, Intel Xeon).", "r²SCAN+rVV10 relaxation of a doped cell in VASP, 2 runs (24 atoms): 284 to 543 s each on 16 vCPUs (Intel Xeon).", "r²SCAN bands of the doped cell in VASP (24 atoms): 658 s on 16 vCPUs (AMD EPYC).", "r²SCAN+rVV10 stress of the doped cell in VASP (24 atoms): 913 s on 32 vCPUs (Intel Xeon).", "r²SCAN+rVV10 stress of the undoped cell in VASP (24 atoms): 377 s on 32 vCPUs (AMD EPYC).", "r²SCAN bands of the doped cell in VASP (24 atoms): 864 s on 32 vCPUs (AMD EPYC).", "r²SCAN bands of the undoped cell in VASP (24 atoms): 297 s on 32 vCPUs (Intel Xeon).", "TASK bands of the doped cell in VASP (24 atoms): 693 s on 32 vCPUs (AMD EPYC).", "TASK bands of the undoped cell in VASP (24 atoms): 256 s on 32 vCPUs (AMD EPYC).", "LAK bands of the doped cell in VASP (24 atoms): 660 s on 32 vCPUs (AMD EPYC).", "LAK bands of the undoped cell in VASP (24 atoms): 274 s on 32 vCPUs (Intel Xeon).", "HSE06 bands of the doped cell in VASP (24 atoms): 2,735 s on 32 vCPUs (AMD EPYC).", "HSE06 bands of the undoped cell in VASP (24 atoms): 2,357 s on 32 vCPUs (AMD EPYC)."]}